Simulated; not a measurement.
{"formula": "HfRh3", "space_group": "Pm-3m", "property": "Raman spectrum", "method": {"name": "harmonic modes at Γ, from force constants by perturbation theory in r²SCAN", "program": "The DFT code, with our own scripts for the modes and their symmetries", "known_error": "In our tests on 8 metals, half of 23 measured Raman lines were met within 2.1%, but three were 13 to 15% off."}, "notes": ["The k-points can move a metal's low modes far: in our tests a denser mesh raised one by half in one metal, and made a large imaginary one real in another.", "The values leave out spin–orbit coupling."], "structure": {"cell": {"a": 3.916}, "sites": [["Hf", "1a", 0, 0, 0], ["Rh", "3c", 0, 0.5, 0.5]], "relaxed_in": "r²SCAN", "starting_structure": "a measured one from the Crystallography Open Database"}, "values": {"lines_allowed_by_symmetry": 0, "strongest_line_cm-1": null, "strongest_line_percent_of_area": null, "strongest_line_efficiency_1e-9_per_cm_per_sr": 0, "total_efficiency_1e-9_per_cm_per_sr": 0, "lines": [], "optical_modes_by_where_symmetry_allows_them": {"infrared": "2T1u", "neither Raman nor infrared": "T2u"}}, "ground_state": {"method": "r²SCAN", "program": "dft", "energy_above_hull_meV_per_atom": 0, "magnetic_order": "none"}, "notes_on_the_results": {"notes": ["There is no first-order Raman line. Weaker scattering by pairs of phonons isn't calculated.", "A separate calculation of its harmonic spectrum, by frozen waves, found no imaginary mode at its own wavevectors."]}, "run_times": {"this_property": ["r²SCAN DFPT Γ-point phonons with their ground state (4 atoms, 3,456 k-points): 3.2 min on 16 vCPUs (AMD EPYC)."]}}